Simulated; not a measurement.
{"formula": "ReB2", "space_group": "P6_3/mmc", "property": "the elastic constants, and the bulk, shear and Young's moduli, in a hybrid", "method": {"name": "small strains in a hybrid, starting from the crystal as relaxed in HSEsol", "program": "dft", "run_in": "HSEsol", "as_run": ["The DFT code strained the relaxed crystal in HSEsol. Its stresses are corrected for a coarse k-mesh by runs of r²SCAN. r²SCAN has next to no gap there, so that correction is rough."], "in_general": "The crystal is strained slightly along each independent direction, in the hybrid that relaxed it and its own magnetic order. Each cell's atoms are relaxed on a coarse k-mesh, and r²SCAN's change of stress on a fine one corrects for that, except in a magnetic or correlated insulator, or where a strain nearly closes r²SCAN's gap. The moduli are Hill's means at 0 K. The DFT code relaxes the crystal and each strained cell's atoms, and gives the stresses. Our own scripts combine them and fit the constants."}, "caution": "Some of these results are doubtful; see the notes after them.", "values": {"bulk_modulus_in_GPa": 380, "shear_modulus_in_GPa": 310, "Young's_modulus_in_GPa": 731}, "structure": {"cell": {"a": 2.876, "c": 7.42}, "sites": [["Re", "2c", "1/3", "2/3", 0.25], ["B", "4f", "1/3", "2/3", 0.5485]], "relaxed_in": "HSEsol", "starting_structure": "a measured one from the Crystallography Open Database"}, "notes_on_the_results": {"notes": ["The DFT code strained the relaxed crystal in HSEsol. Its stresses are corrected for a coarse k-mesh by runs of r²SCAN. r²SCAN has next to no gap there, so that correction is rough.", "Elastic constants in GPa (atoms relaxed under strains of about 2%, x along a and y in the plane of a and b): C₁₁ = 716, C₁₂ = 182, C₁₃ = 133, C₃₃ = 1145, C₄₄ = 302.", "A polycrystal, by Hill's mean: bulk modulus 380 GPa, shear modulus 310 GPa, Young's modulus 731 GPa, Poisson's ratio 0.18.", "With 400 k-points on the coarse mesh in place of 324, the bulk and shear moduli are 380 and 310 GPa, and single strains' stiffnesses move by up to 1%.", "Held at the hybrid's lattice and not its own, and with its atoms relaxed, r²SCAN gives a bulk modulus of 390 GPa and a shear modulus of 308 GPa."], "on_the_method": {"caveats": ["With 400 k-points on the coarse mesh in place of 324, the bulk and shear moduli are 380 and 310 GPa, and single strains' stiffnesses move by up to 1%."]}}, "run_times": {"this_calculation": ["r²SCAN relaxation in a fixed cell for the elastic constants, 5 runs (6 atoms, 4,761 k-points): from 5 s (3 steps) to 69 s (5 steps) on 16 vCPUs, summing to 2.2 min.", "HSEsol relaxation in a fixed cell for the elastic constants, 4 runs (6 atoms, 324 k-points): from 13 s (1 step) to 2.2 min (4 steps) on 16 vCPUs, summing to 4.4 min.", "r²SCAN single point for the elastic constants, 10 runs (6 atoms): from 1 s (400 k-points) to 5 s (4,761 k-points) on 4 vCPUs (AMD EPYC), summing to 28 s.", "r²SCAN single point for the elastic constants, 2 runs (6 atoms, 4,761 k-points): 5 to 9 s each on 16 vCPUs.", "HSEsol single point for the elastic constants, 4 runs (6 atoms, 400 k-points): 13 to 57 s each on 16 vCPUs, summing to 2.0 min.", "Together these used 2.4 vCPU-hours."]}}